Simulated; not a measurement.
{"formula": "ZnWO3F2", "space_group": "Cmcm", "property": "point defect", "of": {"defect": "Zn vacancy"}, "method": {"name": "r²SCAN supercell at one k-point, searched from several starting structures in PBEsol, corrected for its size, and set against HSE06's band edges", "program": "VASP 6.6.1, with our DFT code for the band edges and the permittivity, and pydefect 0.10.1 for the correction"}, "notes": ["Charges from +4 to −2 were calculated, in a supercell of 70 atoms whose images lie 9.6 Å apart. There, at one mean-value k-point, away from Γ, VASP relaxed 34 defect structures with PBEsol, and then, with r²SCAN, the best at each charge that the defect held. A relaxation stops, often at its first step in the second functional, once it is predicted to gain under 4 meV more in the first or 8 meV in the second, and that gain is counted. One that runs out of steps may have up to 50 meV left. The size correction (after Kumagai and Oba) uses a static permittivity of 9 to 62 by axis.", "The band edges are HSE06's, by our DFT code, 5.0 eV apart. Aligned by the mean electrostatic potential, HSE06's valence-band top lies 0.82 eV below r²SCAN's, and its conduction-band bottom 0.42 eV above r²SCAN's, whose gap is 3.81 eV with the supercell's settings. These values leave out spin–orbit coupling, which narrows the ground state's gap by 0.03 eV. Unless it is said below, a deep level stays put while those edges move, so its depth changes by that edge's shift.", "Only the nearest neighbours are listed, so longer bonds may be left out.", "The remaining notes are on the crystal's structure and ground state.", "In a wide-gap oxide of Ti, V, Nb, Ta, Mo or W, the gap in r²SCAN is typically 0 to 15% below the measured edge of absorption, by our tests."], "caution": "Some of these results are doubtful; see the notes after them.", "values": {"stable_charges": null, "transition_levels": null, "formation_energy_with_fermi_level_at_valence_band_top_eV": null, "formation_energy_with_fermi_level_in_mid_gap_eV": null}, "structure": {"cell": {"a": 3.655, "b": 10.042, "c": 9.627}, "sites": [["Zn", "4a", 0, 0, 0], ["W", "4c", 0, 0.2686, 0.25], ["O", "4c", 0, 0.8136, 0.25], ["O", "8f", 0, 0.157, 0.11], ["F", "8f", 0, 0.4296, 0.1095]], "relaxed_in": "r²SCAN", "starting_structure": "a calculated one from the Open Quantum Materials Database"}, "ground_state": {"method": "r²SCAN", "program": "our DFT code", "energy_above_hull_meV_per_atom": 14, "magnetic_order": "none"}, "notes_on_the_results": {"notes": ["The defect's levels aren't settled, since at a charge of +2 the whole cell rearranged. Started from the same rearrangement, the perfect supercell gains nothing that matters in PBEsol, so the rearrangement is the defect's own, and reaches too far for this cell.", "The study goes on without counting those runs of the defect, so none of the numbers below is settled. As the Fermi level rises through the gap, the defect's charge goes from +2 to 0, then −1, then −2. (+2/0) isn't settled: at a charge of +1, its electron might trap itself in so polar a crystal, and no distortion that would trap it was calculated. Whatever that state's energy, the charges +2 and 0 cross 0.62 eV above the valence-band top and 4.42 eV below the conduction-band bottom. The charge of 0 may not be stable at all, since the state at a charge of +1 may lie lower. (0/−1) isn't settled: it comes out 0.77 eV above the valence-band top and 4.27 eV below the conduction-band bottom, but would move towards the trapped hole's level by as much as that one is too deep. The crossing (0/−2) doesn't depend on that, and lies 1.24 eV above the valence-band top. (−1/−2) lies 1.72 eV above the valence-band top and 3.32 eV below the conduction-band bottom: its hole traps itself on a pair of O that were 2.71 Å apart. That comes from the closed shell's own orbital, counted from the band edge, which avoids the self-interaction that spreads such a carrier. This level moves with that edge, so HSE06's shift is no part of its depth.", "At a charge of −2, its 2 nearest O (at first 1.90 Å away) move by under 0.05 Å on average, and its 4 nearest F (at first 2.22 Å away) move about 0.35 Å outwards. At a charge of 0, one F atom nearby moves 1.8 Å, and then has 1 O at 1.43 Å. At a charge of +2, one F atom nearby moves 1.4 Å, and then has 1 O at 1.41 Å, while one other F atom moves 1.4 Å, and 3 atoms have between them formed 2 F–O bonds of 1.41 Å. At a charge of −1 the defect has the trapped hole. It is shared by two O, which close from 2.71 to 2.40 Å and hold 55% and 39% of its orbital.", "Formation energy, not settled: 2.23 eV with the Fermi level in mid-gap (3.56 eV at the valence-band top and −2.80 eV at the conduction-band bottom), under the conditions of growth that favour the defect most, with a chemical potential, counted from the element at 0 K, of −2.83 eV for Zn, in equilibrium with O₂ gas at 1000 K and 1 bar, solid ZnF₂ from the Materials Project, solid WO₃ from the Materials Project and solid WO₂F₂ from the Materials Project. Under the conditions that favour it least, it costs 1.52 eV more. Where the energy is below zero, the defect would form until it had moved the Fermi level. These energies put the crystal 14 meV per atom above its competing phases of other formulas, which is within the functional's error, so it is taken as level with them, which narrows the chemical potentials' range or fixes them.", "At a charge of −1 the defect can capture an electron from the conduction-band bottom, which frees 3.32 eV. Its luminescence isn't settled, since its levels aren't, so these numbers are only for information. The atoms then move, by 4.2 amu^½ Å in mass-weighted distance, and give 1.66 eV to phonons, so the emission peaks at 1.67 eV. Of that relaxation, 0.51 eV is the correction for the cell's size, mostly for the ions' polarisation beyond it. The motion and its forces are only those within the cell. By the forces that set off that motion, the phonons' mean energy is 59 meV, and so the Huang–Rhys factor is 28. That makes the band 0.74 eV wide at half its height in the cold, and 0.82 eV at 300 K. The two states' parabolas cross 0.42 eV up, which is the classical barrier to capture without light. Any error in HSE06's gap passes into these energies.", "At a charge of +4, +2, +1 and 0 at least one starting structure didn't settle, or rearranged the whole cell, and is left out. At a charge of 0 or above, the vacancy's holes can bond the anions around it in many ways. So further starting structures brought those anions together, or moved one towards the empty site. The most promising new structures, if any, were also relaxed in r²SCAN, and count where it finds them clearly lower. A still lower one isn't ruled out.", "These further numbers aren't settled. Another state at a charge of +2 isn't counted, since the whole cell rearranged. A state at a charge of +1 isn't counted, since this method can't put a further, loosely held hole on the same footing as the trapped first one. If they are counted, then by r²SCAN's own states, at +4, +3, +2, +1, 0, −1 and −2, without the trapped one, (+2/−2) lies 1.72 eV above the valence-band top, and the metastable (+2/+1) lies 1.68 eV below the conduction-band bottom.", "The remaining notes are on the crystal's structure and ground state.", "The crystal's relaxation began in space group P2_1/m with 14 atoms in the primitive cell, and ended within 0.03 Å of the higher symmetry of space group Cmcm."], "on_the_method": {"known_error": "This sort of defect wasn't checked systematically, but donors' levels deeper than 0.1 eV were 0.4 eV from measured ones on average, and anion vacancies' 0.6 eV; formation energies were 0.5 eV off for Schottky and Frenkel pairs, nearly all in halides, and a like calculation of neutral oxygen vacancies was 0.8 eV off."}}, "run_times": {"this_property": ["Our DFT code, r²SCAN single point, 2 runs (14 atoms): 8 s (60 k-points) and 16 s (234 k-points) on 4 vCPUs (AMD EPYC).", "Our DFT code, HSE06 single point with band energies (14 atoms, 30 k-points, bands at 7 k-points): 61 s on 16 vCPUs (AMD EPYC).", "Our DFT code, r²SCAN single point with band energies (14 atoms, 108 k-points, bands at 4 k-points): 12 s on 4 vCPUs (AMD EPYC).", "Our DFT code, r²SCAN DFPT Γ-point phonons, permittivity and Born charges with their ground state (14 atoms, 60 k-points, further k-points of its own for the field's response): 36 s on 16 vCPUs (AMD EPYC).", "pydefect, finite-size charge corrections, 36 runs: 1 to 5 s each on 4 vCPUs, summing to 95 s.", "Its runs, timed or not, include those on the perfect crystal, and any on an element, but not those behind its hull of competing phases."]}}